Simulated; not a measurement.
{"step": "NHN* → N2* + H*", "face": "Mo(321)", "about": "Part of a network of reactions for the thermal atomic layer deposition of Mo on itself. The slab was cut from the crystal at rev-vdW-DF2's lattice (a = 3.149 Å), and is 8.2 Å thick, with its lowest 45% of atoms held. It has narrow (110) terraces, between close-packed steps. In rev-vdW-DF2's tests of this slab with Cl, CO and an adatom, a finer k-mesh than the energies' moved an energy of adsorption by up to 0.02 eV (0.9%), a wider cell (where the site was the same) by 0.010 eV (0.5%), and more held layers by 0.007 eV (0.4%), where the percentages are of those energies' mean size.", "method": "Plane-wave PAW DFT in our DFT code. rev-vdW-DF2 made the structures and vibrations, from starts that learned potentials proposed, and r²SCAN+rVV10, optB88-vdW and RPBE are single points on those structures. optB88-vdW is close kin to rev-vdW-DF2, so their agreement shows little, and RPBE has no dispersion, so it binds large fragments too weakly. A star marks what is adsorbed. Each fragment is alone in its cell on a clean face, where a film that grows is crowded and rough. Energies are electronic, with no zero-point energy unless they say so. The slab is Mo66, with its lowest 30 atoms held, in a cell of 1.11 nm² by 25 Å, with a dipole correction. Its k-mesh is 2×2 shifted for structures and 3×3 for energies, which are extrapolated from a Gaussian smearing of 0.2 eV. Each energy had a search for lower electronic states. rev-vdW-DF2's also tested for a magnet, and the other methods have spin only where it found one. Wavenumbers are with the slab held still, so by the reduced mass the stretch of a bond to one of its atoms is too low, by up to about half where that atom is much the lighter. Reactants and products are each at their lowest found, and apart, from runs that aren't among those timed here. Atoms count as bonded within 1.22 times the sum of their covalent radii plus 0.1 Å, and hollows of different stacking aren't told apart.", "search": "The learned potential PET-MAD began 18 scans and 40 guesses with the bonds half made, and refined the lowest, which it also tried at 24 other places. Another learned potential climbed from 32 copies of the lowest tops. DFT tried 2 of the lowest paths, and a lower one may exist. Moves between sites and conformers are taken to be faster than the step. One calculator jumped between all these structures, which is the likely cause of any warning on its trajectory's energy.", "known_errors": ["Against 15 barriers of small molecules on Ru, Rh, Ir and NiAl, derived from measurements (three are those of functionals that match molecular beams, one of them RPBE), the mean absolute error was 0.41 eV (46% of the mean size) in rev-vdW-DF2, 0.50 (55%) in r²SCAN+rVV10, 0.35 (39%) in optB88-vdW and 0.16 (18%) in RPBE. On average rev-vdW-DF2 put the 7 from the gas 0.56 eV (77%) too low, the 5 splittings on the surface 0.29 eV (31%) too low and the 3 recombinations 0.28 eV (22%) too high. In rev-vdW-DF2, 29 differences between them of over 0.2 eV (0.87 on average) were 58% off, and 86% had the right sign. So rev-vdW-DF2 missed our pass mark (0.2 eV and 25%, with differences under 50% off and 85% right in sign). RPBE met it. Trends between faces are barely tested. No measured case had a halogen, a precursor or a large ligand, or was on Mo or a silicide.", "A random 162 steps were searched again on PET-MAD alone, about three times as hard and from another seed. In rev-vdW-DF2 its top was over 0.1 eV lower (about 14% of a typical barrier) in 24, and that much higher in 11. Only 10 of the lower ones were converged saddles that lead to the products, and those were at most 0.5 eV lower.", "As a test of the program alone, VASP made r²SCAN+rVV10 single points on the same structures for 1099 steps of smaller fragments without spin. Its barriers differed from our DFT code's by a mean 0.004 eV (0.6% of their mean size), and by at most 0.03."], "outcome": "The top is a saddle that was converged on DFT's forces, with a negative curvature along its mode. DFT relaxations from its two sides gave the structures before and after it. Those could stop at 0.05 eV/Å, so either may be a shelf and no true minimum.", "top_above_the_reactants_eV": {"rev-vdW-DF2": 0.62, "r²SCAN+rVV10": 0.62, "optB88-vdW": 0.72, "RPBE": 0.68, "range": "0.10 eV, 15% of their mean size (0.10 eV without RPBE)"}, "reaction_energy_eV": {"rev-vdW-DF2": -0.95, "r²SCAN+rVV10": -1.06, "optB88-vdW": -0.93, "RPBE": -0.96, "range": "0.13 eV, 13% of their mean size (0.13 eV without RPBE)", "signs": "agree"}, "rates": {"about": "By transition-state theory, at kT/h over the highest in free energy of the top and the two sides, with no tunnelling, diffusion or count of equivalent paths. Where two fragments meet, a constant is per site, and is to be multiplied by both coverages. The adsorbate's atoms vibrate harmonically on a rigid slab, with imaginary modes and those under 50 cm⁻¹ raised to that, which understates the entropy of what is loosely bound.", "°C": [200, 300, 400], "forward": {"rev-vdW-DF2_zero_point_change_to_the_top_eV": -0.15, "rev-vdW-DF2_prefactor_over_the_top_at_300_°C_per_s": "7.1e+12", "log10_rate_constant_per_s": {"rev-vdW-DF2": [7.8, 8.7, 9.4], "r²SCAN+rVV10": [7.8, 8.7, 9.3], "optB88-vdW": [6.8, 7.9, 8.6], "RPBE": [7.1, 8.2, 8.9], "range": [1.0, 0.8, 0.8], "range_without_RPBE": [1.0, 0.8, 0.8]}}, "backward": {"rev-vdW-DF2_zero_point_change_to_the_top_eV": -0.04, "rev-vdW-DF2_prefactor_over_the_top_at_300_°C_per_s": "9.4e+12", "log10_rate_constant_per_s": {"rev-vdW-DF2": [-3.4, -0.5, 1.5], "r²SCAN+rVV10": [-4.6, -1.5, 0.7], "optB88-vdW": [-4.2, -1.1, 1.0], "RPBE": [-4.1, -1.1, 1.1], "range": [1.2, 1.0, 0.8], "range_without_RPBE": [1.2, 1.0, 0.8]}}}, "in_rev-vdW-DF2": {"apart": {"NHN*": "N to 3 Mo (×2)", "H*": "H to 2 Mo", "N2*": "N to 3 Mo (×2)"}, "along_the_path": {"before": {"eV_against_the_top_on_the_structures_mesh": -0.49, "parting_N2–H3_Å": 1.05, "bonded": "N to 3 Mo (×2)"}, "top": {"eV_against_the_top_on_the_structures_mesh": 0.0, "parting_N2–H3_Å": 1.35, "bonded": "N to 3 Mo (×2); H to 1 Mo"}, "after": {"eV_against_the_top_on_the_structures_mesh": -1.46, "parting_N2–H3_Å": 2.83, "bonded": "N to 3 Mo (×2); H to 3 Mo"}}, "at_the_top": {"bonds_to_the_slab_Å": {"N1–Mo(s)": [2.1, 2.11, 2.14], "N2–Mo(s)": [2.18, 2.19, 2.32], "H3–Mo(s)": [1.85]}, "own_bonds_Å": {"N1–N2": 1.41, "N2–H3": 1.35}, "bader_charge_e": -1.51, "bader_charges_e": {"N1": -0.82, "N2": -0.72, "H3": 0.03}, "work_function_eV": {"clean": 4.45, "with_it": 4.51}, "d_band_centre_of_the_bonded_atoms_when_clean_eV": -0.19, "largest_move_of_a_slab_atom_Å": 0.19, "wavenumbers_cm-1": "1251i 310 355 407 459 473 696 837 1592", "structure_Å": "N1 0.00 0.00 0.55; N2 0.98 1.01 0.41; H3 1.97 0.10 0.49; Mo(s) 0.11 0.51 -1.53; Mo(s) -2.04 -0.14 0.06; Mo(s) 0.17 -2.03 -0.01; Mo(s) 1.02 2.94 -0.62; Mo(s) 3.01 1.06 -0.71"}}, "run_times": ["a search for a fragment's poses with the learned potential PET-MAD (69 atoms): 148 s on 16 vCPUs (AMD EPYC).", "a search for a step's saddles with the learned potential PET-MAD (69 atoms): 1,076 s on 16 vCPUs (AMD EPYC).", "rev-vdW-DF2 search for a saddle and its ends in our DFT code, with the learned potential PET-MAD choosing the steps (69 atoms): 681 s on 16 vCPUs (AMD EPYC).", "rev-vdW-DF2 relaxation of a slab in our DFT code (66 atoms): 29 s on 16 vCPUs (AMD EPYC).", "rev-vdW-DF2 single point on a slab in our DFT code, with a search for lower electronic states, 3 runs (66 to 69 atoms): 16 to 613 s each on 16 vCPUs (AMD EPYC).", "r²SCAN+rVV10 single point on a slab in our DFT code, with a search for lower electronic states, 2 runs (66 to 69 atoms): 117 to 197 s each on 16 vCPUs (AMD EPYC).", "optB88-vdW single point on a slab in our DFT code, with a search for lower electronic states, 2 runs (66 to 69 atoms): 36 to 85 s each on 16 vCPUs (AMD EPYC).", "RPBE single point on a slab in our DFT code, with a search for lower electronic states, 2 runs (66 to 69 atoms): 34 to 56 s each on 16 vCPUs (AMD EPYC).", "searches for saddles and their ends with a learned potential, and not DFT (69 atoms): 19 s on one shared H100.", "rev-vdW-DF2 force constants of an adsorbate by finite differences in our DFT code (69 atoms): 349 s on 16 vCPUs (AMD EPYC)."]}